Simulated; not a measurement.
{"formula": "LaTiIr2Ga", "space_group": "I-4m2", "property": "Bader charges", "method": {"name": "r²SCAN, with Bader's analysis of the density", "program": "our DFT code", "known_error": "In our tests on over 100 crystals, our DFT code's and VASP's mean charges of an element differed by 0.01 e in the median, and by about 0.3 e at most, in perchlorates, where our DFT code's match a calculation with all the electrons."}, "notes": ["A Bader charge is not an oxidation state: in a salt it's usually smaller, and in an alloy it also counts how the atoms share the space.", "Our own script averages the atoms' charges, and gives any maximum of the density on a bond between two like atoms of a non-metal or metalloid to those atoms.", "Electrons between the atoms, as in an electride, count as an atom's unless the density has a maximum there.", "The values leave out spin–orbit coupling."], "structure": {"cell": {"a": 4.093, "c": 11.529}, "sites": [["La", "2a", 0, 0, 0], ["Ti", "2c", 0, 0.5, 0.25], ["Ir", "4e", 0, 0, 0.3846], ["Ga", "2d", 0, 0.5, 0.75]], "relaxed_in": "r²SCAN", "starting_structure": "a calculated one from the Alexandria database"}, "values": {"mean_charges_e": {"La": 1.56, "Ti": 1.42, "Ir": -1.63, "Ga": 0.29}, "mean_basin_volumes_Å3": {"La": 20.6, "Ti": 10.6, "Ir": 25.4, "Ga": 14.7}}, "ground_state": {"method": "r²SCAN", "program": "our DFT code", "energy_above_hull_meV_per_atom": 29, "magnetic_order": "none"}, "run_times": {"this_property": ["Our DFT code, r²SCAN single point with Bader charges (5 atoms, 864 k-points): 19 s on 4 vCPUs (AMD EPYC)."]}}